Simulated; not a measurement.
{"formula": "PrTe2Se", "space_group": "Cmcm", "property": "surface energy and work function", "of": {"face": "(0 1 0)", "termination": "2 Te, with Pr at 2.66 Å beneath it as cut"}, "method": {"name": "r²SCAN+rVV10 on a slab", "program": "our DFT code", "known_error": "In our r²SCAN tests, work functions were 0.2 eV too low on average and up to 0.7 (37 faces of 16 crystals), and five elements' mean surface energies within 21% of measurement; compounds' are untested."}, "notes": ["The surface stress is rough: in our test on one face of a metal, it went from 0.8 to 1.9 N/m with the mesh and the thickness.", "Layers, chains or molecules can stay where the learned potential left them, with forces under the limit, so the outer atoms' moves are unsure.", "The cut breaks no bond between nearest neighbours.", "The slab is bare and stoichiometric. A learned potential (PET-OMat) chose its cut and starting positions, from which r²SCAN+rVV10 relaxed it. A reconstruction may have been missed, and no other thickness was tried.", "The values leave out spin–orbit coupling.", "The remaining notes are on the crystal's structure and ground state.", "Pr is calculated as trivalent, with its 4f electrons held in the core, so their moment and levels are left out. Its PAW file is pslibrary's, regenerated with an added f projector that was set by agreement with VASP.", "The ground state's values with spin–orbit coupling are our DFT code's without it, plus the changes that VASP finds in r²SCAN, since our DFT code can't add it with our PAW files that hold 4f electrons in the core."], "caution": "The crystal's structure or ground state is in some doubt; see the notes after the results.", "structure": {"cell": {"a": 4.296, "b": 25.612, "c": 4.281}, "sites": [["Pr", "4c", 0, 0.1776, 0.25], ["Te", "4c", 0, 0.5737, 0.25], ["Te", "4c", 0, 0.9265, 0.25], ["Se", "4c", 0, 0.2954, 0.25]], "relaxed_in": "r²SCAN+rVV10", "starting_structure": "a calculated one from the Materials Project", "slab": {"atoms": 8, "thickness_A": 12.8, "surface_cell": {"a": 4.3, "b": 4.28, "gamma": 90.0}}}, "values": {"surface_energy_J_per_m2": 0.19, "cleavage_energy_meV_per_A2": 23.6, "work_function_eV": 4.91, "tensile_surface_stress_averaged_over_directions_N_per_m": 0.0, "outer_atoms_move_out_from_slab_middle_A": {"Te": 0.0}}, "ground_state": {"method": "r²SCAN+rVV10", "program": "our DFT code", "energy_above_hull_meV_per_atom": 5, "magnetic_order_without_4f_moments": "none"}, "notes_on_the_results": {"notes": ["The remaining notes are on the crystal's structure and ground state.", "The crystal lies 5 meV per atom above another structure of this formula, one from Alexandria in space group Cmcm too, with much the same sites.", "The lower structure of this formula is probably the crystal itself, calculated on other k-points, so the energy above the hull may be only their error."]}, "run_times": {"this_property": ["The learned potential PET-OMat, first guess at the structure, which DFT may not use (8 atoms): 9 s on 4 vCPUs (AMD EPYC).", "The learned potential PET-OMat, screening and relaxations of candidate slabs (at most 112 atoms, 14 faces): 1.9 min on 16 vCPUs (Intel Xeon).", "Our DFT code, r²SCAN+rVV10 relaxation in a fixed cell (8 atoms, 81 k-points, cell with vacuum, 2 steps): 9 s on 16 vCPUs (AMD EPYC).", "Our DFT code, r²SCAN+rVV10 single point (8 atoms, 169 k-points, cell with vacuum): 26 s on 4 vCPUs (AMD EPYC).", "Our DFT code, r²SCAN+rVV10 single point (8 atoms, 1,014 k-points): 18 s on 16 vCPUs (AMD EPYC).", "Together these used 40 vCPU-minutes."]}}